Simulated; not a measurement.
{"formula": "Li14MgSi4", "space_group": "I-42d", "property": "Bader charges", "method": {"name": "r²SCAN, with Bader's analysis of the density", "program": "our DFT code", "known_error": "In our tests on over 100 crystals, our DFT code's and VASP's mean charges of an element differed by 0.01 e in the median, and by about 0.3 e at most, in perchlorates, where our DFT code's match a calculation with all the electrons."}, "notes": ["A Bader charge is not an oxidation state: in a salt it's usually smaller, and in an alloy it also counts how the atoms share the space.", "Our own script averages the atoms' charges, and gives any maximum of the density on a bond between two like atoms of a non-metal or metalloid to those atoms."], "caution": "The crystal's structure or ground state is in some doubt; see the notes after the results.", "structure": {"cell": {"a": 10.663, "c": 10.663}, "sites": [["Li", "8d", 0.3759, 0.25, 0.125], ["Li", "16e", 0.0378, 0.6268, 0.0185], ["Li", "16e", 0.0998, 0.6266, 0.6646], ["Li", "16e", 0.155, 0.2165, 1.0001], ["Mg", "4a", 0, 0, 0], ["Si", "16e", 0.0407, 0.704, 0.4176]], "relaxed_in": "r²SCAN", "starting_structure": "a calculated one from the Materials Project"}, "values": {"mean_charges_e": {"Li": 0.84, "Mg": 1.43, "Si": -3.31}, "mean_basin_volumes_Å3": {"Li": 4.0, "Mg": 8.3, "Si": 59.7}}, "ground_state": {"method": "r²SCAN", "program": "our DFT code", "energy_above_hull_meV_per_atom": 0, "magnetic_order": "none"}, "notes_on_the_results": {"notes": ["The remaining notes are on the crystal's structure and ground state.", "In r²SCAN, a gap as narrow as this crystal's is often half the real one, or less."]}, "run_times": {"this_property": ["Our DFT code, r²SCAN single point with Bader charges (38 atoms, 4×4×4 k-mesh): 13 s on 16 vCPUs (AMD EPYC)."]}}